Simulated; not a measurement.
{"formula": "Mn2VAl", "space_group": "Fm-3m", "property": "relaxed structure and ground state", "method": {"name": "OFR2", "program": "VASP 6.6.1", "in_general": "The crystal is relaxed with density functional theory in VASP, a plane-wave PAW code, using OFR2, a meta-GGA functional that takes the density's Laplacian in place of the orbitals' kinetic energy, with spin. DFT starts from a learned potential's guess (PET-MAD or PET-OMat) where that lies near the starting structure, and from the starting structure too where the guess goes far. A few collinear magnetic orders are tried wherever a moment survives, and the relaxation keeps the starting symmetry unless such an order lowers it. All this is at 0 K, for perfectly ordered crystals, without zero-point energy, spin–orbit coupling, a Hubbard U or long-range dispersion forces. VASP gives the energies, forces and stresses, and our own optimiser moves the atoms and the cell, with the stress corrected for the finite cutoff. In our tests 14 of 17 magnets with up to four atoms gave a result, for 4 to 38 core-hours each, and most larger ones hadn't after three hours on 16 CPUs. Its stress missed its energy's slope by enough to move the volumes of elemental H, Mn and Fe by 4 to 5%, and its forces on Zr were noisy by up to 0.08 eV/Å. Two elements that it doesn't take here converged in it to energies that seem too low by over 0.1 eV per atom, and a compound could do the same.", "caveats": ["In our tests this functional took one or more elements, which it isn't run on, to energies that seem too low by over 0.1 eV per atom. A compound could do the same."]}, "values": {"volume_Å3_per_atom": 12.12, "density_g_per_cm3": 6.43, "formation_energy_eV_per_atom": -0.358, "band_gap_eV": 0.0, "magnetic_order": "ferrimagnetic", "net_spin_moment_μB_per_formula_unit": 2.0, "largest_atomic_spin_moment_μB": 1.48}, "structure": {"cell": {"a": 5.788}, "sites": [["Mn", "8c", 0.25, 0.25, 0.25], ["V", "4a", 0, 0, 0], ["Al", "4b", 0.5, 0.5, 0.5]], "relaxed_in": "OFR2", "starting_structure": "a calculated one from the Materials Project", "before_relaxation": {"space_group": "Fm-3m", "cell": {"a": 6.061}, "sites": [["Mn", "8c", 0.25, 0.25, 0.25], ["V", "4a", 0, 0, 0], ["Al", "4b", 0.5, 0.5, 0.5]]}}, "notes_on_the_results": {"notes": ["Relaxed Mn₂VAl: space group Fm-3m, 4 atoms in the primitive cell, 12.12 Å³ per atom, 6.43 g/cm³", "Neighbours: Mn has 4 Al at 2.51 Å, 4 V at 2.51 Å and 6 Mn at 2.89 Å. V has 8 Mn at 2.51 Å and 6 Al at 2.89 Å. Al has 8 Mn at 2.51 Å and 6 V at 2.89 Å.", "Formation energy: −0.358 eV per atom, from antiferromagnetic γ-Mn (space group I4/mmm, not its usual form), bcc V (space group Im-3m) and fcc Al (space group Fm-3m).", "Magnetism: ferrimagnetic, with a net moment of 2.00 μB per formula unit (μ₀M = 0.481 T). Spins are opposed in all of the Mn–V pairs at 2.51 Å and in none of the Mn–Mn pairs at 2.89 Å. The moments within atomic spheres, whose radii are about 0.4 of each atom's shortest bond and so grow with it, are Mn 1.48, V −0.88 μB.", "This is the lowest state found from 14 collinear starts. On the structure relaxed from parallel spins, rougher runs with fewer k-points give the states these energies in meV per Mn or V atom, by the share of pairs that are opposed: this order (all of Mn–V at 2.50 Å and none of Mn–Mn at 2.89 Å), 0; 3/4 of Mn–V at 2.50 Å and half of Mn–Mn at 2.89 Å (0.3 μB on V), +79; 2/3 of Mn–Mn at 2.89 Å (1.1 μB on Mn and no moment on V), +92. Some spins of a parallel start turned over by themselves, so there is no relaxed parallel state to compare with. The list leaves out further states, from +100 up.", "Band gap (OFR2): none, so it is a metal. The density of states at the Fermi level, averaged over about 0.1 eV, is 0.71 per eV per atom. Its spin polarisation is 100%, in favour of the minority spin. It is a half-metal: the majority spin has a gap of 0.57 eV, with the Fermi level 0.11 eV above the gap's lower edge."]}, "run_times": {"this_calculation": ["VASP, OFR2 single point, 15 runs (light settings): from 72 s (4 atoms, 8×8×8 k-mesh) to 31 min (8 atoms, 216 k-points, spin-polarised) on 4 vCPUs, summing to 2.1 h.", "VASP, OFR2 single point (8 atoms, 490 k-points, spin-polarised): 9.6 min on 16 vCPUs (AMD EPYC).", "The learned potential PET-OMat, finite-difference Hessian to precondition DFT's relaxation, 4 runs: from 9 s (8 atoms) to 15 s (4 atoms) on 4 vCPUs (AMD EPYC), summing to 46 s.", "VASP, OFR2 relaxation (4 atoms, 432 k-points, spin-polarised, 3 steps): 36 min on 4 vCPUs (AMD EPYC).", "VASP, OFR2 relaxation, 3 runs (spin-polarised): from 39 min (8 atoms, 490 k-points, 7 steps) to 60 min (8 atoms, 192 k-points, 10 steps) on 16 vCPUs, summing to 2.4 h.", "VASP, OFR2 single point with band energies (4 atoms, 13×13×13 k-mesh, bands at 107 k-points, spin-polarised): 14 min on 16 vCPUs (AMD EPYC).", "Together these used 55 vCPU-hours."]}}